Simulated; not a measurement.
{"formula": "InSe3", "space_group": "P1", "property": "point defect", "of": {"defect": "In vacancy", "site_is_one_of": [["In", "1a", 0, 0, 0], ["In", "1a", 0.4339, 0.4613, 0.7293]]}, "method": {"name": "r²SCAN+rVV10 supercell at one k-point, searched from several starting structures in PBEsol, corrected for its size, and set against HSE06's band edges", "program": "VASP 6.6.1, with our DFT code for the band edges and the permittivity, and pydefect 0.10.1 for the correction"}, "notes": ["Charges from +3 to −3 were calculated, in a supercell of 48 atoms whose images lie 10.9 Å apart. There, at one mean-value k-point, away from Γ, VASP relaxed 23 defect structures with PBEsol, and then, with r²SCAN+rVV10, the best at each charge that the defect held. A relaxation stops, often at its first step in the second functional, once it is predicted to gain under 4 meV more in the first or 8 meV in the second, and that gain is counted. One that runs out of steps may have up to 50 meV left. The size correction (after Kumagai and Oba) uses a static permittivity of 8.7 to 19.7 by axis."], "caution": "Some of these results are doubtful; see the notes after them.", "values": {"stable_charges": null, "transition_levels": null, "formation_energy_with_fermi_level_at_valence_band_top_eV": null, "formation_energy_with_fermi_level_in_mid_gap_eV": null}, "structure": {"cell": {"a": 4.102, "b": 7.622, "c": 8.078, "alpha": 67.22, "beta": 84, "gamma": 81}, "sites": [["In", "1a", 0, 0, 0], ["In", "1a", 0.4339, 0.4613, 0.7293], ["Se", "1a", 0.2597, 0.8247, 0.5396], ["Se", "1a", 0.4144, 0.5359, 0.2465], ["Se", "1a", 0.4706, 0.2672, 0.5252], ["Se", "1a", 0.5559, 0.9015, 0.8641], ["Se", "1a", 0.9059, 0.3609, 0.9621], ["Se", "1a", 0.9793, 0.7258, 0.347]], "relaxed_in": "r²SCAN+rVV10", "starting_structure": "a calculated one from the Alexandria database"}, "ground_state": {"method": "r²SCAN+rVV10", "program": "our DFT code", "energy_above_hull_meV_per_atom": 85, "magnetic_order": "none"}, "notes_on_the_results": {"notes": ["The band edges are HSE06's, by our DFT code, 1.4 eV apart. Aligned by the mean electrostatic potential, HSE06's valence-band top lies 0.29 eV below r²SCAN+rVV10's, and its conduction-band bottom 0.21 eV above r²SCAN+rVV10's, whose gap is 0.90 eV with the supercell's settings. Unless it is said below, a deep level stays put while those edges move, so its depth changes by that edge's shift.", "The defect's levels aren't settled, since at a charge of +3 and +2 the whole cell rearranged. Started from the same rearrangement, the perfect supercell gains nothing that matters in PBEsol, so the rearrangement is the defect's own, and reaches too far for this cell.", "The study goes on without counting those runs of the defect, so none of the numbers below is settled. As the Fermi level rises through the gap, the defect's charge goes from 0 to −1, then −3. (0/−1) lies 0.25 eV above the valence-band top and 1.15 eV below the conduction-band bottom: its hole traps itself on a bonded pair of Se that were 2.41 Å apart. That comes from the closed shell's own orbital, counted from the band edge, which avoids the self-interaction that spreads such a carrier. This level moves with that edge, so HSE06's shift is no part of its depth. In our tests a carrier that spreads this far over its neighbours came out 0.2 to 0.3 eV too deep in a cell of the usual size. So this acceptor may really be shallow. (−1/−3) isn't settled: at a charge of −2, its hole might trap itself in so polar a crystal, and no distortion that would trap it was calculated. The charge of −1 may not be stable at all, since the state at a charge of −2 may lie lower. But one of the defect's orbitals is on the border between those that move with their band edge and those that don't, which leaves its donor level (between 1.10 and 1.40 eV below the conduction-band bottom) and its acceptor level unsettled.", "At a charge of −1, its 4 nearest Se (at first 2.56 to 2.77 Å away) move by up to 0.1 Å outwards and 0.4 Å inwards. At a charge of −3, its 4 nearest Se (at first 2.56 to 2.77 Å away) move by up to 0.1 Å outwards and 0.4 Å inwards, and two Se have formed a bond of 2.56 Å. At a charge of 0 the defect has the trapped hole. It is shared by two Se that were already bonded, and hold 34% and 19% of its orbital. Their bond shortens from 2.41 to 2.36 Å. The first Se's bond to In, of 2.59 Å, lengthens by 0.08 Å.", "Formation energy, not settled: 0.71 eV with the Fermi level in mid-gap (1.30 eV at the valence-band top and −1.39 eV at the conduction-band bottom), under the conditions of growth that favour the defect most, with a chemical potential, counted from the element at 0 K, of −1.69 eV for In, in equilibrium with elemental Se and solid In₂Se₃ (structure by analogy). Where the energy is below zero, the defect would form until it had moved the Fermi level. These energies put the crystal 85 meV per atom above its competing phases of other formulas, so it is taken as level with them, which narrows the chemical potentials' range or fixes them.", "At a charge of 0 the defect can capture an electron from the conduction-band bottom, which frees 1.15 eV. Its luminescence isn't settled, since its level (0/−1) turns on whether one of its orbitals moves with a band edge, which is in doubt, so these numbers are only for information. The atoms then move, by 5.6 amu^½ Å in mass-weighted distance, and give 0.27 eV to phonons, so the emission peaks at 0.88 eV. Of that relaxation, 0.06 eV is the correction for the cell's size, mostly for the ions' polarisation beyond it. The motion and its forces are only those within the cell. By the forces that set off that motion, the phonons' mean energy is 15 meV, and so the Huang–Rhys factor is 18. That makes the band 0.15 eV wide at half its height in the cold, and 0.28 eV at 300 K. The two states' parabolas cross 0.72 eV up, which is the classical barrier to capture without light. Any error in HSE06's gap passes into these energies.", "At a charge of +3 and +2 at least one starting structure didn't settle, or rearranged the whole cell, and is left out. It didn't settle on every site, so a lower one may have been missed.", "These further numbers aren't settled. A state at a charge of +2 isn't counted, since this method can't put a further, loosely held hole on the same footing as the trapped first one. A state at a charge of −2 isn't counted, since a carrier might trap itself more deeply. Another state at a charge of +3 isn't counted, since the whole cell rearranged. If they are counted, then by r²SCAN+rVV10's own states, at +3, +2, +1, 0, −1, −2 and −3, without the trapped one, (+2/0) lies 0.10 eV above the valence-band top, the metastable (−2/−3) lies 0.38 eV above the valence-band top, (−1/−3) lies 0.63 eV above the valence-band top and the uncounted state at a charge of +3 misses being stable by 0.40 eV. A carrier in a wide orbital is counted from its band edge there, and moves with it from r²SCAN to HSE06. The energy of so spread a hole depends on the cell. At its one k-point, the perfect crystal's highest filled level lies 0.09 eV below the valence-band top.", "The remaining notes are on the crystal's structure and ground state.", "Another structure of this formula, one from Alexandria in space group P1 too but with its atoms arranged differently, lies 22 meV per atom below the crystal.", "At its size, the gap in r²SCAN+rVV10 is typically 20 to 40% too narrow, by our tests, and can be under half the real one."], "on_the_method": {"known_error": "This sort of defect wasn't checked systematically, but donors' levels deeper than 0.1 eV were 0.4 eV from measured ones on average, and anion vacancies' 0.6 eV; formation energies were 0.5 eV off for Schottky and Frenkel pairs, nearly all in halides, and a like calculation of neutral oxygen vacancies was 0.8 eV off."}}, "run_times": {"this_property": ["Our DFT code, r²SCAN single point (8 atoms, 48 k-points): 16 s on 4 vCPUs (AMD EPYC).", "Our DFT code, r²SCAN single point (8 atoms, 180 k-points): 14 s on 16 vCPUs (AMD EPYC).", "Our DFT code, r²SCAN single point with band energies (8 atoms, 96 k-points, bands at 298 k-points): 22 s on 16 vCPUs (AMD EPYC).", "Our DFT code, r²SCAN single point with band energies (8 atoms, 96 k-points, bands at 22 k-points): 32 s on 4 vCPUs (AMD EPYC).", "Our DFT code, HSE06 single point with band energies (8 atoms, 72 k-points, bands at 5 k-points): 6.3 min on 16 vCPUs (Intel Xeon).", "Our DFT code, r²SCAN single point with band energies (8 atoms, 96 k-points, bands at 4 k-points): 28 s on 4 vCPUs (Intel Xeon).", "Our DFT code, r²SCAN DFPT Γ-point phonons, permittivity and Born charges with their ground state (8 atoms, 96 k-points, further k-points of its own for the field's response): 4.1 min on 16 vCPUs (Intel Xeon).", "pydefect, finite-size charge corrections, 39 runs: 2 to 4 s each on 4 vCPUs (AMD EPYC), summing to 1.9 min.", "Its runs, timed or not, include those on the perfect crystal, and any on an element, but not those behind its hull of competing phases."]}}